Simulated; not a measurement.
{"formula": "Ca2TaN3", "space_group": "Cmc2_1", "property": "effective masses", "method": {"name": "r²SCAN without spin–orbit coupling or phonons, as the bare bands' conductivity masses, averaged over each edge's carriers at 300 K", "program": "The DFT code and BoltzTraP2 26.3.1", "known_error": "In our tests against HSE06 with spin–orbit coupling, r²SCAN's mean masses were 8% off for the electrons of 12 semiconductors and 13% off for the holes of nine, which were mostly too light."}, "notes": ["A carrier's mass is the harmonic mean over directions.", "The distance to the next band is the least at one k-point, among the states within 0.1 eV of the edge.", "Coordinates of k are in the reciprocal axes of the conventional cell.", "The remaining notes are on the crystal's structure and ground state.", "The gap in r²SCAN is typically 20 to 30% too narrow, by our tests."], "caution": "The crystal's structure or ground state is in some doubt; see the notes after the results.", "values": {"electron_mass_mₑ": 0.56, "electron_masses_by_direction_mₑ": {"along c": 0.41, "along a": 0.42, "along b": 1.9}, "electron_density_of_states_mass_mₑ": 0.67, "effective_density_of_conduction_states_at_300_K_per_cm3": 1.4e+19, "conduction_bottom_at": "zone-boundary point k = (1, 0, 0)", "distance_to_the_next_conduction_band_eV": 0.77, "hole_mass_mₑ": 1.2, "hole_masses_by_direction_mₑ": {"along c": 0.62, "along b": 1.3, "along a": 7.9}, "hole_density_of_states_mass_mₑ": 2.4, "effective_density_of_valence_states_at_300_K_per_cm3": 9.2e+19, "valence_top_at": "near k = (0.63, 0, 0)", "distance_to_the_next_valence_band_eV": 0.11}, "structure": {"cell": {"a": 9.737, "b": 6.186, "c": 5.676}, "sites": [["Ca", "8b", 0.1657, 0.1465, 0], ["Ta", "4a", 0, 0.3999, 0.4429], ["N", "4a", 0, 0.1096, 0.3423], ["N", "8b", 0.1422, 0.4676, 0.725]], "relaxed_in": "r²SCAN", "starting_structure": "a calculated one from the Open Quantum Materials Database"}, "ground_state": {"method": "r²SCAN", "program": "dft", "energy_above_hull_meV_per_atom": 49, "magnetic_order": "none"}, "notes_on_the_results": {"notes": ["The remaining notes are on the crystal's structure and ground state.", "The crystal lies 49 meV per atom above another structure of this formula, one built by analogy with a form of Mg₂TaN₃, in space group Cmc2_1 too but with its atoms arranged differently."]}, "run_times": {"this_property": ["r²SCAN single point with band energies, 2 runs (12 atoms, 60 k-points): 14 s (bands at 55 k-points) and 16 s (bands at 60 k-points) on 4 vCPUs (AMD EPYC).", "r²SCAN single point with band energies, 4 runs (12 atoms, 60 k-points): from 13 s (bands at 172 k-points) to 19 s (bands at 320 k-points) on 16 vCPUs (AMD EPYC), summing to 67 s.", "BoltzTraP2, band interpolation and Boltzmann transport (12 atoms, 4 bands, 501 irreducible k-points): 25 s on 4 vCPUs (AMD EPYC).", "Together these used 22 vCPU-minutes."]}}